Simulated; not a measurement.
{"formula": "Ca5PbBr12", "space_group": "C2/m", "property": "spin–orbit splittings at the band edges", "method": {"name": "r²SCAN with spin–orbit coupling", "program": "dft", "known_error": "In our tests on 11 semiconductors with no atom heavier than tellurium, r²SCAN's split-off energies were typically 5% under the measured ones (in Carrier and Wei, arXiv:cond-mat/0403409), while its gaps are usually too narrow, and its spin splittings have had only one test against measurement (Sakano et al., arXiv:1205.3005)."}, "notes": ["The bands, and so the gap, were made self-consistent with spin–orbit coupling, with no atom moved.", "The crystal has an inversion, which with time reversal keeps every level twofold, so no band's spins are split.", "The ground state's gap with the coupling is from another run, whose band edges were sought in another way.", "Coordinates of k are in the reciprocal axes of the conventional cell.", "The remaining notes are on the crystal's structure and ground state.", "Without spin–orbit coupling, the gap in r²SCAN+rVV10 of a halide of Tl or Pb is typically about 10% too narrow.", "With spin–orbit coupling a gap in r²SCAN+rVV10 is usually too narrow, so it needn't be nearer the real one than the gap without."], "structure": {"cell": {"a": 7.379, "b": 12.781, "c": 12.716, "beta": 101.16}, "sites": [["Ca", "2a", 0, 0, 0], ["Ca", "4g", 0, 0.3336, 0], ["Ca", "4h", 0, 0.1667, 0.5], ["Pb", "2d", 0, 0.5, 0.5], ["Br", "4i", 0.1952, 0, 0.6283], ["Br", "4i", 0.3749, 0, 0.1244], ["Br", "8j", 0.1257, 0.1666, 0.877], ["Br", "8j", 0.2166, 0.3262, 0.6283]], "relaxed_in": "r²SCAN+rVV10", "starting_structure": "a calculated one from the Alexandria database"}, "values": {"r²SCAN_gap_without_the_coupling_eV": 4.29, "r²SCAN_gap_with_the_coupling_eV": 3.62, "valence_top_at": "zone-boundary point k = (0, 0, 0.5)", "conduction_bottom_at": "zone-boundary point k = (0, 0, 0.5)", "valence_spin_splitting_meV": 0, "valence_spin_splitting_coefficient_α_eV_Å": 0, "conduction_spin_splitting_meV": 0, "conduction_spin_splitting_coefficient_α_eV_Å": 0}, "ground_state": {"method": "r²SCAN+rVV10", "program": "dft", "energy_above_hull_meV_per_atom": 7, "magnetic_order": "none"}, "notes_on_the_results": {"notes": ["Without the coupling, the conduction edge at the zone-boundary point k = (0, 0, 0.5) has three levels within 758 meV. With it, the second pair of levels there lies 1.29 eV higher than the first, and the third 1.74 eV higher. The closest fit to one threefold level has a split-off energy of 1.37 eV. That doesn't count as a value, since levels so far apart may be unrelated, and fit by chance.", "Without the coupling, the valence edge isn't a threefold level that lies clear of the other bands, so it gets no split-off energy."]}, "run_times": {"this_property": ["r²SCAN single point (18 atoms, 18 k-points): 7 s on 4 vCPUs (Intel Xeon).", "r²SCAN single point (18 atoms, 63 k-points): 13 s on 16 vCPUs (Intel Xeon).", "r²SCAN single point with band energies, 3 runs (18 atoms, 18 k-points): from 9 s (bands at 15 k-points) to 25 s (bands at 53 k-points) on 16 vCPUs (Intel Xeon), summing to 47 s.", "r²SCAN+SOC single point with band energies (18 atoms, 18 k-points, with a search for the band edges over many further k-points): 31 s on 16 vCPUs (Intel Xeon).", "Together these used 25 vCPU-minutes."]}}